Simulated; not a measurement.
{"series": "Loss of OH from Mo(OH)ₙCl₅₋ₙ as a radical, in the gas", "what_changes": "the number of OH ligands, n", "about": "These values are gathered from the members' own records, and the series may have further members that aren't given here. A pair of members is compared in the methods that have both. The methods disagree on it if two put it in opposite orders, each by more than any stated margin, and it's otherwise too close to tell if one is within that margin. Signs are counted likewise. A percentage is null where the mean size is within the margin. Agreement between methods doesn't show that they're right.", "quantities": [{"quantity": "the reaction's enthalpy at 298 K, in kJ/mol", "methods_and_checks": ["Single points, in Gaussian bases, on PBE0-D3(BJ) structures, with shared vibrational and spin–orbit terms. CCSD(T) is in a triple-zeta basis, with MP2's correction to quadruple zeta. A member may never have been made. The check that follows covers only the members that are marked as within it. On 30 measured transition metals' bond enthalpies (nearly all to F, Cl or methyl, and none of them to Zr or Hf), ωB97M-V is off by a mean of 18 kJ/mol (4.8%), and passes the marks that were set beforehand."], "members": [{"member": "MoCl4(OH)", "ωB97M-V": 232.9, "PBE0-D3(BJ)": 237.2, "r²SCAN-D4": 259.9, "ωB97M(2)": 255.3, "CCSD(T)": 246.0}, {"member": "MoCl3(OH)2", "ωB97M-V": 268.5, "PBE0-D3(BJ)": 270.1, "r²SCAN-D4": 293.6, "ωB97M(2)": 288.3, "CCSD(T)": 279.2}, {"member": "MoCl2(OH)3", "ωB97M-V": 283.8, "PBE0-D3(BJ)": 285.8, "r²SCAN-D4": 310.9, "ωB97M(2)": 302.7, "CCSD(T)": 293.9}, {"member": "MoCl(OH)4", "ωB97M-V": 299.1, "PBE0-D3(BJ)": 299.7, "r²SCAN-D4": 325.6, "ωB97M(2)": 319.1, "CCSD(T)": 310.1}, {"member": "Mo(OH)5", "ωB97M-V": 344.1, "PBE0-D3(BJ)": 346.2, "r²SCAN-D4": 372.9, "ωB97M(2)": 362.7, "CCSD(T)": 355.9}], "agreement": {"margin": 4.0, "all methods": {"on_each_member's_sign": {"agree": 5, "disagree": 0}, "on_each_pair's_order": {"agree": 10, "disagree": 0}}, "PBE0-D3(BJ) against ωB97M-V": {"on_each_member's_sign": {"agree": 5, "disagree": 0}, "on_each_pair's_order": {"agree": 10, "disagree": 0}, "mean_difference": 2.12, "mean_absolute_difference_as_percent_of_the_mean_size": 0.7, "mean_absolute_difference_in_changes_between_members_as_percent_of_their_mean_size": 3.1}, "r²SCAN-D4 against ωB97M-V": {"on_each_member's_sign": {"agree": 5, "disagree": 0}, "on_each_pair's_order": {"agree": 10, "disagree": 0}, "mean_difference": 26.9, "mean_absolute_difference_as_percent_of_the_mean_size": 9.4, "mean_absolute_difference_in_changes_between_members_as_percent_of_their_mean_size": 3.2}, "ωB97M(2) against ωB97M-V": {"on_each_member's_sign": {"agree": 5, "disagree": 0}, "on_each_pair's_order": {"agree": 10, "disagree": 0}, "mean_difference": 19.9, "mean_absolute_difference_as_percent_of_the_mean_size": 7.0, "mean_absolute_difference_in_changes_between_members_as_percent_of_their_mean_size": 3.4}, "CCSD(T) against ωB97M-V": {"on_each_member's_sign": {"agree": 5, "disagree": 0}, "on_each_pair's_order": {"agree": 10, "disagree": 0}, "mean_difference": 11.3, "mean_absolute_difference_as_percent_of_the_mean_size": 4.0, "mean_absolute_difference_in_changes_between_members_as_percent_of_their_mean_size": 2.8}}}, {"quantity": "the length of the bond that breaks, in Å", "methods_and_checks": ["Relaxed in PBE0-D3(BJ), in the DFT code. On 33 measured gas-phase bond lengths, PBE0-D3(BJ) is off by a mean of 0.009 Å (0.5%), and passes the marks that were set beforehand."], "members": [{"member": "MoCl4(OH)", "PBE0-D3(BJ)": 1.846}, {"member": "MoCl3(OH)2", "PBE0-D3(BJ)": 1.833}, {"member": "MoCl2(OH)3", "PBE0-D3(BJ)": 1.856}, {"member": "MoCl(OH)4", "PBE0-D3(BJ)": 1.872}, {"member": "Mo(OH)5", "PBE0-D3(BJ)": 1.904}]}]}